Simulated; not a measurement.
{"formula": "Sn2Ta2O7", "space_group": "Fd-3m", "property": "lattice thermal conductivity", "of": {"temperature_K": 300}, "method": {"name": "harmonic phonons by finite displacements in r²SCAN", "program": "Our DFT code for the forces and phonopy 4.13 for the interpolation, with our own scripts for the force constants and sums", "known_error": "In our tests of r²SCAN, 11 of 136 crystals with a measured structure had an imaginary mode, and in 7 crystals whose lowest mode was at 20i to 73i cm⁻¹, VASP's lay within 9 cm⁻¹ of it."}, "notes": ["The values leave out spin–orbit coupling.", "The remaining notes are on the crystal's structure and ground state.", "The gap in r²SCAN is typically 20 to 30% too narrow, by our tests."], "values": {"conductivity_W_per_m_K": null}, "structure": {"origin_choice": 2, "cell": {"a": 10.629}, "sites": [["Sn", "16c", 0, 0, 0], ["Ta", "16d", 0.5, 0.5, 0.5], ["O", "8a", 0.125, 0.125, 0.125], ["O", "48f", 0.4377, 0.125, 0.125]], "relaxed_in": "r²SCAN", "starting_structure": "a calculated one from the Materials Project"}, "ground_state": {"method": "r²SCAN", "program": "our DFT code", "energy_above_hull_meV_per_atom": 137, "magnetic_order": "none"}, "notes_on_the_results": {"notes": ["No conductivity was calculated, since the Boltzmann equation needs every phonon to be real.", "There are imaginary modes at 3 of the 3 wavevectors that were calculated. The lowest calculated mode is 268i cm⁻¹ at Γ. It has 90% of its kinetic energy on O and 10% on Sn. O moves furthest. So the crystal would distort at 0 K."]}, "run_times": {"this_property": ["Our DFT code, r²SCAN single point (22 atoms, 4×4×4 k-mesh): 10 s on 4 vCPUs (AMD EPYC).", "Our DFT code, r²SCAN single point, 19 runs: from 13 s (22 atoms, 4×4×4 k-mesh) to 42 s (44 atoms, 32 k-points) on 16 vCPUs (AMD EPYC), summing to 8.7 min.", "Our DFT code, r²SCAN DFPT permittivity and Born charges with their ground state (22 atoms, 4×4×4 k-mesh, further k-points of its own for the field's response): 15 s on 16 vCPUs (AMD EPYC).", "phonopy, phonon spectrum and thermal properties from given force constants (22 atoms): 4 s on 4 vCPUs (AMD EPYC).", "phonopy, phonon density of states from given force constants (22 atoms): 3 s on 4 vCPUs (AMD EPYC).", "Together these used 2.4 vCPU-hours."]}}